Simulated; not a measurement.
{"formula": "CaAlSiO4F", "space_group": "C2/c", "property": "point defect", "of": {"defect": "Co on Al's site"}, "method": {"name": "DD-RSH-CAM supercell at one k-point, with the atoms held where r²SCAN left them after a search in PBEsol, and corrected for its size", "program": "VASP 6.6.1, with our DFT code for the band gap and the permittivities, and pydefect 0.10.1 for the correction", "known_error": "Only four levels of V to Ni in semiconductors were checked, which were 0.5 eV from measured ones on average and up to 1.2."}, "notes": ["Charges from +2 to −2 were calculated, in a supercell of 80 atoms whose images lie 9.8 Å apart. There, at one mean-value k-point, away from Γ, VASP relaxed 24 defect structures with PBEsol, and then, with r²SCAN, the best at each charge that the defect held. A relaxation stops, often at its first step in the second functional, once it is predicted to gain under 4 meV more in the first or 8 meV in the second, and that gain is counted. One that runs out of steps may have up to 50 meV left. The size correction (after Kumagai and Oba) uses a static permittivity of 7.2 to 12.4 by axis.", "An electron that might trap itself beside it wasn't sought. Only the nearest neighbours are listed, so longer bonds may be left out.", "In our tests on nine oxides of Zn, Cd or main-group metals, DD-RSH-CAM's gap was always wider than the measured one, by 0.7 eV on average. So this gap may be too wide, and levels may lie nearer one edge or both than is given.", "The remaining notes are on the crystal's structure and ground state.", "The gap in r²SCAN is typically 20 to 30% too narrow, by our tests."], "caution": "Some of these results are doubtful; see the notes after them.", "values": {"host_band_gap_eV": 9.62, "stable_charges": [1, 0, -1, -2], "further_charges_may_be_stable": true, "transition_levels": [{"charges": "+1/0", "above_valence_band_eV": 0.91, "below_conduction_band_eV": 8.71}, {"charges": "0/-1", "above_valence_band_eV": 2.42, "below_conduction_band_eV": 7.2}, {"charges": "-1/-2", "above_valence_band_eV": 9.57, "below_conduction_band_eV": 0.05}]}, "structure": {"cell": {"a": 6.445, "b": 8.503, "c": 6.923, "beta": 114.81}, "sites": [["Ca", "4e", 0, 0.3356, 0.25], ["Al", "4a", 0, 0, 0], ["Si", "4e", 0, 0.6855, 0.25], ["O", "8f", 0.0981, 0.2054, 0.6113], ["O", "8f", 0.196, 0.4345, 0.9075], ["F", "4e", 0, 0.0676, 0.25]], "relaxed_in": "r²SCAN", "starting_structure": "a measured one from the Crystallography Open Database"}, "ground_state": {"method": "r²SCAN", "program": "our DFT code", "energy_above_hull_meV_per_atom": 0, "magnetic_order": "none"}, "notes_on_the_results": {"notes": ["VASP then ran DD-RSH-CAM on five of the defect's structures and on the perfect cell, with the atoms held. Those are the states that were stable in r²SCAN or might become so, and the hybrid hasn't tested any other charge. The valence-band top is the perfect cell's highest level, moved by r²SCAN's step from its k-point to the true top, and the gap of 9.6 eV is DD-RSH-CAM's by our DFT code. DD-RSH-CAM's share of exact exchange falls from 100% at short range to 36% at long range, which is the inverse of the crystal's electronic permittivity, and is half way between at 0.3 Å.", "The study in r²SCAN has these doubts. At a charge of +2, but for the move of the valence-band top to HSE06's, holes are bound hardly more deeply than in the perfect crystal, if at all, and may lie on the host. So that charge isn't counted. Whether a charge more positive than +1 is stable isn't known, since that turns on an energy that this method can't give. The hybrid ran only on its structures, so a level beside a charge of +2 isn't settled here either.", "As the Fermi level rises through the gap, the defect's charge goes from +1 to 0, then −1, then −2. (+1/0) lies 0.91 eV above the valence-band top and 8.71 eV below the conduction-band bottom. (0/−1) lies 2.42 eV above the valence-band top and 7.20 eV below the conduction-band bottom. (−1/−2) lies 9.57 eV above the valence-band top and 0.05 eV below the conduction-band bottom.", "Counting from the valence-band top, the study from r²SCAN's energies, in HSE06's gap of 7.3 eV, has (+2/+1) at 0.02 eV; (+1/0) at 1.10 eV; (0/−1) at 2.99 eV; (−1/−2) at 6.34 eV. That puts (+2/+1) 7.25 eV, (+1/0) 6.17 eV, (0/−1) 4.28 eV and (−1/−2) 0.93 eV below HSE06's conduction-band bottom. Not all of that study's levels are settled.", "At a charge of 0, it has 2 F at 1.84 Å and 4 O at 1.92 Å, where Al had 2 F at 1.82 Å and 4 O at 1.87 to 1.91 Å. At a charge of −1, with three unpaired electrons and 95% of the atoms' spin on one Co, it has 2 F at 1.97 Å and 4 O at 2.04 to 2.07 Å, where Al had 2 F at 1.82 Å and 4 O at 1.87 to 1.91 Å. At a charge of +1, with one unpaired electron and 69% of the atoms' spin on one Co, it has 2 F at 1.82 Å and 4 O at 1.86 to 1.89 Å, where Al had 2 F at 1.82 Å and 4 O at 1.87 to 1.91 Å. At a charge of −2, with two unpaired electrons and 96% of the atoms' spin on one Co, it has 2 F at 2.01 Å and 4 O at 2.13 to 2.22 Å, where Al had 2 F at 1.82 Å and 4 O at 1.87 to 1.91 Å.", "At a charge of +2, DD-RSH-CAM leaves a force of 0.9 eV/Å, net of any in the perfect cell, on an atom of a localised state that misses being stable by 0.40 eV, so that state might gain up to some tenths of an eV by relaxing.", "Where Co has a partly filled d or f shell, its levels are less sure, since its structures and spins are r²SCAN's, and a hybrid too can misplace such a shell. That near the conduction-band bottom, and at so high a charge, (−1/−2) may not lie in the gap at all, given the error of the correction for the cell's size."]}, "run_times": {"this_property": ["Our DFT code, r²SCAN DFPT permittivity and Born charges with their ground state (16 atoms, 63 k-points, further k-points of its own for the field's response): 8 s on 16 vCPUs (AMD EPYC).", "Our DFT code, RPA@r²SCAN dielectric matrix at one q-point with its ground state (16 atoms, 3 k-points, 718 empty bands, 150 eV screening cutoff): 11 s on 16 vCPUs (AMD EPYC).", "Our DFT code, DD-RSH-CAM single point (16 atoms, 30 k-points): 30 s on 16 vCPUs (AMD EPYC).", "Our DFT code, r²SCAN single point (16 atoms, 63 k-points): 8 s on 4 vCPUs (AMD EPYC).", "Our DFT code, HSE06 single point (16 atoms, 30 k-points): 19 s on 16 vCPUs (AMD EPYC).", "Our DFT code, r²SCAN single point with band energies (16 atoms, 135 k-points, bands at 4 k-points): 17 s on 4 vCPUs (AMD EPYC).", "Our DFT code, r²SCAN DFPT Γ-point phonons, permittivity and Born charges with their ground state (16 atoms, 63 k-points, further k-points of its own for the field's response): 32 s on 16 vCPUs (AMD EPYC).", "pydefect, finite-size charge corrections, 32 runs: 2 to 4 s each on 4 vCPUs, summing to 87 s.", "Its runs, timed or not, include those on the perfect crystal, and the semilocal search for the defect's structures."]}}